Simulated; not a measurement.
{"formula": "Zn(N3)2", "space_group": "P2_1/c", "property": "surface energy and band edges", "of": {"face": "(0 1 1)", "termination": "N (out of 3 N), with N at 0.38 Å, N at 0.95 Å, 2 N (out of 3 N) at 1.51 Å and N at 1.96 Å beneath it as cut"}, "method": {"name": "r²SCAN+rVV10 on a slab, with HSE06 for the band edges that are marked so", "program": "dft", "known_error": "In our tests on ten faces, ionisation energies were on average 0.4 eV off in HSE06 and 0.8 in r²SCAN, and up to 1.1 and 1.7 too low (MgO), and seven faces' affinities 0.3 and 0.4 eV off on average, and up to 0.9 and 1.2; the surface energy is untested."}, "notes": ["The band edges are the crystal's own, and leave out the face's states in the gap.", "Layers, chains or molecules can stay where the learned potential left them, with forces under the limit, so the outer atoms' moves are unsure.", "The cut isn't flat, but goes round some atoms.", "The cut breaks no bond between nearest neighbours.", "The slab is bare and stoichiometric. A learned potential (PET-OMat) chose its cut and starting positions, from which r²SCAN+rVV10 relaxed it, with its middle held. A reconstruction may have been missed.", "The remaining notes are on the crystal's structure and ground state.", "r²SCAN makes azides too stable beside N₂. So an azide can seem stable though the real one would release energy by giving off N₂.", "The gap in r²SCAN+rVV10 is typically 20 to 30% too narrow, by our tests."], "caution": "Some of these results are doubtful; see the notes after them.", "values": {"surface_energy_J_per_m2": 0.23, "ionisation_energy_eV": 7.41, "electron_affinity_eV": 3.55, "ionisation_energy_hse06_eV": 7.92, "electron_affinity_hse06_eV": 3.02, "gap_at_face_eV": 3.71, "filled_surface_states_above_valence_top_eV": 0.14, "tensile_surface_stress_averaged_over_directions_N_per_m": 0.2, "outer_atoms_move_out_from_slab_middle_A": {"N": -0.77}}, "structure": {"cell": {"a": 3.433, "b": 16.053, "c": 7.275, "beta": 111.31}, "sites": [["Zn", "4e", 0.0558, 0.0847, 0.1026], ["N", "4e", 0.1604, 0.5378, 0.6741], ["N", "4e", 0.1965, 0.74, 0.6392], ["N", "4e", 0.2962, 0.7016, 0.2324], ["N", "4e", 0.3633, 0.0961, 0.5355], ["N", "4e", 0.3938, 0.6386, 0.3318], ["N", "4e", 0.4065, 0.5677, 0.8233]], "relaxed_in": "r²SCAN+rVV10", "starting_structure": "a calculated one from the Materials Project", "slab": {"atoms": 84, "thickness_A": 18.7, "surface_cell": {"a": 3.43, "b": 17.44, "gamma": 87.4}}}, "ground_state": {"method": "r²SCAN+rVV10", "program": "dft", "energy_above_hull_meV_per_atom": 405, "magnetic_order": "none"}, "notes_on_the_results": {"notes": ["Relaxing moves N atoms by up to 1.1 Å, so the values are of a face that has rearranged, and may no longer end as it was cut."]}, "run_times": {"this_property": ["The learned potential PET-OMat, first guess at the structure, which DFT may not use (28 atoms): 9 s on 4 vCPUs (AMD EPYC).", "The learned potential PET-OMat, screening and relaxations of candidate slabs, 4 runs: from 4.8 min (at most 128 atoms, 1 face) to 17 min (at most 128 atoms, 13 faces) on 16 vCPUs, summing to 33 min.", "r²SCAN+rVV10 relaxation in a fixed cell, 5 runs (cell with vacuum): from 13 s (28 atoms, 15 k-points, 6 steps) to 49 s (84 atoms, 5 k-points, 7 steps) on 16 vCPUs, summing to 2.8 min.", "r²SCAN+rVV10 relaxation in a fixed cell (56 atoms, 5 k-points, cell with vacuum, 8 steps): 4 s on one H100 GPU.", "r²SCAN+rVV10 single point, 7 runs: from 12 s (28 atoms, 48 k-points) to 78 s (56 atoms, 12 k-points, cell with vacuum) on 4 vCPUs, summing to 4.8 min.", "r²SCAN+rVV10 single point, 5 runs (cell with vacuum): from 10 s (56 atoms, 4 k-points) to 46 s (84 atoms, 12 k-points) on 16 vCPUs, summing to 2.3 min.", "r²SCAN+rVV10 single point with band energies, 3 runs (cell with vacuum): from 48 s (56 atoms, 18 k-points, bands at 38 k-points) to 85 s (84 atoms, 12 k-points, bands at 23 k-points) on 16 vCPUs (AMD EPYC), summing to 3.3 min.", "r²SCAN+rVV10 single point with band energies, 2 runs (28 atoms, bands at 1 k-point): 11 s (18 k-points) and 14 s (24 k-points) on 4 vCPUs (AMD EPYC).", "HSE06 single point with band energies (28 atoms, 18 k-points, bands at 5 k-points): 23 s on 16 vCPUs (AMD EPYC).", "HSE06 single point, 3 runs (cell with vacuum): from 3.7 min (28 atoms, 8 k-points) to 12 min (56 atoms, 4 k-points) on 16 vCPUs (AMD EPYC), summing to 25 min.", "Together these used 18 vCPU-hours and 4 s of an H100.", "These runs were for 3 cuts of its faces together."]}}